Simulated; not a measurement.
{"formula": "VW4Al", "space_group": "C2/m", "property": "plasma frequency and Fermi velocity", "method": {"name": "r²SCAN", "program": "The DFT code and BoltzTraP2 26.3.1", "known_error": "In our tests on 28 metals, its plasma frequencies missed the measured ones by 13% in the median and were mostly too high, most of all in the magnets Fe and FeSn, at 1.7 and 2.6 times the measured."}, "notes": ["BoltzTraP2 interpolated the bands from 1707 irreducible k-points. The sums over the Fermi surface are at 300 K, without spin–orbit coupling. The plasma frequency is Drude's, unscreened. All electrons are taken to have one mean free path λ, which isn't calculated. Correlations that make electrons heavier are left out."], "structure": {"cell": {"a": 9.333, "b": 4.426, "c": 5.443, "beta": 125.28}, "sites": [["V", "2a", 0, 0, 0], ["W", "4i", 0.3267, 0, 0.4986], ["W", "4i", 0.3402, 0, 0.017], ["Al", "2c", 0, 0, 0.5]], "relaxed_in": "r²SCAN", "starting_structure": "a calculated one from the Alexandria database"}, "values": {"plasma_frequency_eV": 3.84, "rms_fermi_velocity_1e5_m_per_s": 4.56, "resistivity_times_mean_free_path_1e-16_ohm_m2": 15.9, "lowest_plasma_frequency_eV": 3.36, "highest_plasma_frequency_eV": 4.25, "resistivity_times_mean_free_path_along_best_axis_1e-16_ohm_m2": 13.2, "resistivity_times_mean_free_path_along_worst_axis_1e-16_ohm_m2": 19.4}, "ground_state": {"method": "r²SCAN", "program": "dft", "energy_above_hull_meV_per_atom": 43, "magnetic_order": "none"}, "notes_on_the_results": {"notes": ["The plasma frequency is 4.25 eV at 6° from the normal to the ab plane, 3.85 at 6° from a and 3.36 along b, with a root mean square of 3.84. On their own k-mesh, these sums have 0.42 states per eV and atom at the Fermi level.", "The resistivity times λ is 13.2 × 10⁻¹⁶ Ω m² at 16° from the normal to the ab plane, 16.4 at 16° from a and 19.4 along b, with a harmonic mean of 15.9."]}, "run_times": {"this_property": ["r²SCAN single point with band energies (6 atoms, 525 k-points, bands at 241 k-points): 21 s on 4 vCPUs (AMD EPYC).", "r²SCAN single point with band energies, 4 runs (6 atoms, 525 k-points): from 8 s (bands at 614 k-points) to 14 s (bands at 1,707 k-points) on 16 vCPUs (AMD EPYC), summing to 43 s.", "BoltzTraP2, band interpolation and Boltzmann transport, 3 runs (6 atoms, 4 bands): from 4 s (241 irreducible k-points) to 16 s (1,707 irreducible k-points) on 4 vCPUs (AMD EPYC), summing to 26 s.", "Together these used 15 vCPU-minutes."]}}